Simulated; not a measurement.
{"material": "amorphous Hf₀.₇Tb₀.₃O₁.₈₅ on GaN", "family": "amorphous insulators on GaN and silicon carbide", "design": {"channel": "GaN", "host": "Hf", "guest": "Tb", "share": 0.3, "nitrogen": 0}, "what": "one cell of amorphous Hf₀.₇Tb₀.₃O₁.₈₅", "formula": "Hf24Tb10O63", "method": "Quenched from the melt with the learned potential PET-MAD, which also gave the vibrations, and relaxed with its cell in r²SCAN (our DFT code). The gap with vibrations is from one snapshot, so its difference from the gap at rest is noisy. A gap is at Γ. It passes over one filled level for every 20 anions, and up to as many empty ones that are spread over fewer than ten atoms. The optical permittivity is from r²SCAN in VASP.", "check_against_measurements": {"summary": "Barriers for holes were compared with 18 photoemission values from three groups, mostly of simple oxides on GaN. A change of insulator within one group's values was 0.63 eV off, against 1.03 eV for predicting no change, but among the metal oxides alone it was hardly better than predicting no change. Barriers for electrons failed the same check (1.6 eV off, no better than no change), and oxynitrides, the interface's own dipole and the other properties are unchecked.", "properties": {"barrier for holes": {"bar": "missed, with an error in a change of 0.63 eV, where 0.5 was allowed and predicting no change gives 1.03", "least_change_taken_as_resolved": "0.65 eV"}}, "failed": {"barrier for electrons": "an error in a change of 1.63 eV, against a bar of 0.50 and 1.60 for predicting no change"}}, "known_limit": "Against 12 measured cases on GaN and SiC, ten of this method's conduction edges were within about 0.8 eV, as often high as low. MgO's was about 3 eV too low, and that of an oxide of Al and Ti 1.5 eV too high. So a change in the barrier for electrons between insulators was no better than predicting none. Where our DFT code holds a lanthanide's 4f shell in the core, it uses pslibrary's PAW files with an added f projector. That projector was set by agreement with VASP, so a repeat in VASP isn't wholly independent.", "caveats": ["The learned potential treated Tb as Y. DFT has Tb with its 4f shell in the core, so the edges leave out any 4f levels.", "By our own rule, a cell is partly crystallised if its cations' strongest Bragg peak is over half a perfect crystal's. Glassy ones have 0.15 to 0.4 of it, and some lie between.", "The hybrid's gaps of these glasses can miss those of real films by about 2 eV either way. Silica's is 9.9 eV against a measured 8.9 (Afanas'ev and Stesmans, 2000), and MgO's barriers on GaN are 2.3 eV for holes and 0.1 for electrons, against a measured 1.2 and 2.8 (Supardan and colleagues, 2019)."], "quench_ps": 14.1, "partly_crystallised": false, "density_g_cm3": 8.424, "optical_permittivity_zz": 3.94, "gap_ev": {"r2scan": 4.649, "hse06": 5.68, "dielectric_dependent_pbe0": 6.463, "dielectric_dependent_pbe0_with_vibrations": 6.144}, "cations": {"Hf": {"anions_around": 5.917, "median_bond_angstrom": 2.076}, "Tb": {"anions_around": 7.2, "median_bond_angstrom": 2.342}}, "largest_force_left_ev_angstrom": 0.02, "structure_from_learned_potential": {"lattice_angstrom": [[11.094, 0.0, 0.0], [0.0, 11.094, 0.0], [0.0, 0.0, 11.094]], "sites_fractional": [["O", 0.6256, 0.7193, 0.6459], ["Tb", 0.3571, 0.6639, 0.4434], ["O", 0.2672, 0.172, 0.238], ["O", 0.8365, 0.6022, 0.5416], ["Hf", 0.5597, 0.298, 0.0459], ["Tb", 0.5413, 0.37, 0.4218], ["O", 0.128, 0.9703, 0.2067], ["Hf", 0.0183, 0.2884, 0.5904], ["O", 0.2871, 0.2352, 0.7776], ["O", 0.5447, 0.2444, 0.5772], ["Hf", 0.7513, 0.2288, 0.2742], ["O", 0.0609, 0.3372, 0.4206], ["O", 0.1809, 0.0603, 0.4394], ["O", 0.5469, 0.532, 0.5261], ["O", 0.5245, 0.7702, 0.4271], ["Hf", 0.7866, 0.7696, 0.2431], ["Hf", 0.8257, 0.0406, 0.078], ["Hf", 0.9568, 0.3359, 0.0284], ["O", 0.5136, 0.6908, 0.8509], ["Hf", 0.6703, 0.6615, 0.4794], ["O", 0.5824, 0.2699, 0.8645], ["O", 0.7086, 0.085, 0.378], ["O", 0.7525, 0.6928, 0.0672], ["Hf", 0.2538, 0.047, 0.7836], ["O", 0.9987, 0.6641, 0.8892], ["O", 0.9145, 0.4138, 0.8628], ["O", 0.2087, 0.5438, 0.1614], ["O", 0.6048, 0.3357, 0.2234], ["O", 0.1226, 0.4146, 0.667], ["Tb", 0.0503, 0.4714, 0.2779], ["O", 0.2724, 0.8867, 0.8759], ["O", 0.7611, 0.8168, 0.4176], ["Hf", 0.2375, 0.4117, 0.7951], ["O", 0.4742, 0.017, 0.3138], ["O", 0.9683, 0.5139, 0.0861], ["O", 0.0687, 0.1355, 0.7085], ["O", 0.2774, 0.8212, 0.3543], ["O", 0.636, 0.9793, 0.5878], ["O", 0.4448, 0.1565, 0.0569], ["Tb", 0.2116, 0.7424, 0.7445], ["Hf", 0.3936, 0.528, 0.1557], ["Hf", 0.4664, 0.2334, 0.7343], ["Hf", 0.6109, 0.9345, 0.4135], ["O", 0.7821, 0.7412, 0.8241], ["O", 0.1289, 0.755, 0.0672], ["O", 0.3556, 0.6587, 0.6399], ["Tb", 0.0658, 0.1655, 0.3106], ["O", 0.3805, 0.372, 0.0549], ["Hf", 0.2933, 0.9961, 0.307], ["Tb", 0.8759, 0.5852, 0.7432], ["O", 0.7941, 0.9562, 0.9112], ["O", 0.5644, 0.512, 0.0599], ["O", 0.7782, 0.1539, 0.7629], ["O", 0.7511, 0.3443, 0.0079], ["O", 0.0202, 0.8544, 0.4375], ["O", 0.6692, 0.1292, 0.1131], ["O", 0.6819, 0.4862, 0.7585], ["Hf", 0.0502, 0.9883, 0.5556], ["Hf", 0.5676, 0.7101, 0.0149], ["O", 0.6533, 0.8945, 0.2124], ["O", 0.1891, 0.9285, 0.6593], ["O", 0.8942, 0.1194, 0.2215], ["Hf", 0.7593, 0.3331, 0.8139], ["O", 0.8922, 0.8743, 0.129], ["O", 0.0437, 0.6835, 0.6544], ["O", 0.859, 0.3349, 0.6433], ["O", 0.5653, 0.8908, 0.9805], ["Hf", 0.1177, 0.5818, 0.0027], ["Tb", 0.7436, 0.1566, 0.5598], ["O", 0.727, 0.3143, 0.4274], ["O", 0.6932, 0.6148, 0.2966], ["O", 0.9085, 0.9501, 0.6669], ["O", 0.3436, 0.9443, 0.1258], ["O", 0.2391, 0.5822, 0.8674], ["Tb", 0.7489, 0.5014, 0.1444], ["O", 0.0237, 0.9286, 0.9166], ["Hf", 0.5175, 0.9963, 0.1209], ["O", 0.8728, 0.3589, 0.2173], ["Tb", 0.6414, 0.8761, 0.7647], ["O", 0.2029, 0.1024, 0.9628], ["O", 0.1423, 0.3782, 0.9524], ["O", 0.0926, 0.2949, 0.1538], ["O", 0.4163, 0.4225, 0.7409], ["Hf", 0.5185, 0.5787, 0.7099], ["Hf", 0.9878, 0.686, 0.4887], ["Tb", 0.1097, 0.777, 0.2637], ["Hf", 0.2558, 0.2376, 0.0741], ["O", 0.4284, 0.6978, 0.1219], ["Hf", 0.9259, 0.0537, 0.8089], ["O", 0.9225, 0.1592, 0.9756], ["O", 0.1343, 0.615, 0.4085], ["O", 0.9385, 0.6641, 0.2903], ["O", 0.4289, 0.0561, 0.7504], ["Hf", 0.184, 0.9275, 0.0292], ["O", 0.9511, 0.1356, 0.4945], ["Hf", 0.8922, 0.7946, 0.9537], ["O", 0.4069, 0.5003, 0.3279]]}, "structure_after_r2scan": {"lattice_angstrom": [[10.841, 0.23, -0.044], [0.23, 11.114, 0.056], [-0.044, 0.056, 11.263]], "sites_fractional": [["O", 0.6249, 0.7148, 0.6437], ["Tb", 0.3504, 0.6622, 0.4467], ["O", 0.27, 0.1658, 0.2333], ["O", 0.838, 0.5944, 0.5381], ["Hf", 0.5639, 0.297, 0.0492], ["Tb", 0.5365, 0.3664, 0.4276], ["O", 0.1281, 0.9693, 0.1965], ["Hf", 0.02, 0.2905, 0.5929], ["O", 0.2898, 0.2341, 0.7785], ["O", 0.5459, 0.2414, 0.5835], ["Hf", 0.7541, 0.2272, 0.2818], ["O", 0.0724, 0.3405, 0.4268], ["O", 0.1857, 0.0542, 0.4348], ["O", 0.5399, 0.5335, 0.5255], ["O", 0.5217, 0.7757, 0.4294], ["Hf", 0.7823, 0.7649, 0.2388], ["Hf", 0.8339, 0.0404, 0.0826], ["Hf", 0.9604, 0.3344, 0.0263], ["O", 0.5067, 0.6974, 0.8428], ["Hf", 0.6665, 0.6579, 0.4774], ["O", 0.5798, 0.2815, 0.8705], ["O", 0.7113, 0.0833, 0.3827], ["O", 0.7497, 0.6918, 0.0676], ["Hf", 0.2589, 0.0464, 0.7854], ["O", 0.001, 0.6613, 0.8834], ["O", 0.916, 0.4141, 0.8631], ["O", 0.2059, 0.5491, 0.1647], ["O", 0.605, 0.337, 0.2266], ["O", 0.1117, 0.423, 0.6728], ["Tb", 0.0528, 0.4741, 0.2818], ["O", 0.2821, 0.8856, 0.8747], ["O", 0.7672, 0.8064, 0.4171], ["Hf", 0.2361, 0.4122, 0.7941], ["O", 0.4753, 0.016, 0.3101], ["O", 0.9644, 0.5113, 0.0849], ["O", 0.0701, 0.14, 0.7106], ["O", 0.276, 0.8146, 0.342], ["O", 0.6324, 0.9752, 0.5857], ["O", 0.4471, 0.1562, 0.0488], ["Tb", 0.1983, 0.7456, 0.7536], ["Hf", 0.395, 0.5289, 0.1583], ["Hf", 0.4721, 0.231, 0.7393], ["Hf", 0.6146, 0.9345, 0.4143], ["O", 0.7759, 0.7451, 0.8277], ["O", 0.1272, 0.7533, 0.0589], ["O", 0.3452, 0.6629, 0.6426], ["Tb", 0.0694, 0.1744, 0.3122], ["O", 0.3802, 0.3716, 0.0663], ["Hf", 0.2936, 0.9882, 0.2996], ["Tb", 0.8723, 0.5879, 0.7394], ["O", 0.7985, 0.9602, 0.917], ["O", 0.5648, 0.5102, 0.0567], ["O", 0.7691, 0.1568, 0.7711], ["O", 0.7569, 0.3436, 0.0112], ["O", 0.0176, 0.8622, 0.4325], ["O", 0.6728, 0.1321, 0.1149], ["O", 0.6793, 0.49, 0.7599], ["Hf", 0.0532, 0.9898, 0.5503], ["Hf", 0.5621, 0.705, 0.0061], ["O", 0.6621, 0.904, 0.2158], ["O", 0.1915, 0.9317, 0.6615], ["O", 0.8992, 0.1144, 0.2252], ["Hf", 0.7593, 0.3361, 0.8167], ["O", 0.8982, 0.8662, 0.1289], ["O", 0.0292, 0.7044, 0.6505], ["O", 0.8561, 0.3299, 0.6485], ["O", 0.5677, 0.8862, 0.9864], ["Hf", 0.1175, 0.5772, 0.003], ["Tb", 0.75, 0.1472, 0.5664], ["O", 0.7276, 0.3109, 0.433], ["O", 0.6857, 0.6165, 0.2952], ["O", 0.9002, 0.974, 0.6569], ["O", 0.3496, 0.9412, 0.1219], ["O", 0.2424, 0.5773, 0.8712], ["Tb", 0.7504, 0.4989, 0.149], ["O", 0.0294, 0.9187, 0.9026], ["Hf", 0.5216, 0.9972, 0.1202], ["O", 0.8776, 0.3551, 0.2291], ["Tb", 0.6206, 0.875, 0.762], ["O", 0.2037, 0.0991, 0.9603], ["O", 0.1459, 0.3751, 0.9522], ["O", 0.0977, 0.2992, 0.1536], ["O", 0.4141, 0.4212, 0.7336], ["Hf", 0.512, 0.5808, 0.7068], ["Hf", 0.9787, 0.695, 0.4852], ["Tb", 0.102, 0.7779, 0.2555], ["Hf", 0.2602, 0.2332, 0.0715], ["O", 0.4215, 0.6965, 0.1117], ["Hf", 0.9253, 0.0548, 0.8099], ["O", 0.9303, 0.1552, 0.9785], ["O", 0.1327, 0.62, 0.4141], ["O", 0.9375, 0.6592, 0.2879], ["O", 0.4414, 0.0513, 0.7581], ["Hf", 0.1896, 0.9232, 0.0253], ["O", 0.9565, 0.1441, 0.4912], ["Hf", 0.8915, 0.7941, 0.9529], ["O", 0.405, 0.5031, 0.3286]]}, "run_times": ["r²SCAN and HSE06 on the channel's crystal in our DFT code (4 atoms): 11 s on 16 vCPUs (Intel Xeon).", "melt, quench and vibrations of the glass with PET-MAD, 6 runs (97 atoms): 1,595 to 2,672 s each on 4 vCPUs (AMD EPYC).", "r²SCAN relaxation of the glass in our DFT code, 6 runs (97 atoms): 107 to 1,004 s each on 16 vCPUs (AMD EPYC, Intel Xeon).", "levels of the glass in our DFT code, once with HSE06 and twice with dielectric-dependent PBE0, 6 runs (97 atoms): 552 to 1,578 s each on 16 vCPUs (AMD EPYC, Intel Xeon).", "melt and quench of the insulator on the channel with PET-MAD, 10 runs (291 atoms): 1,401 to 2,386 s each on 16 vCPUs (AMD EPYC).", "r²SCAN relaxation of the stack in our DFT code, 10 runs (381 atoms): 451 to 1,040 s each on 16 vCPUs (AMD EPYC, Intel Xeon)."]}